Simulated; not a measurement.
{"formula": "Ba2Ni5Ge3", "space_group": "Ibam", "property": "relaxed structure and formation energy", "method": {"name": "r²SCAN", "program": "dft", "known_error": "On alloys and other crystals with few anions or none in our tests, it missed measured formation enthalpies by 0.05 eV per atom and volumes by 1.5% on average. Its competing phases and elements may have used any of our builds. Put on one zero, their energies agreed within 0.13 meV per atom in nine of ten, but about one magnetic run in fifty ended in another state."}, "notes": ["DFT took every step of the relaxation. No distortion of lower symmetry was looked for, except any that an order of spins or orbitals brings, so the crystal may be unstable against one.", "The hull is built from a list of measured and predicted phases of these elements, in the same method. Most of those were relaxed by a learned potential and then loosely by DFT, which in a few left the potential's cell as it was.", "In our tests the cohesive energies of 22 transition metals missed by 0.4 eV per atom on average, and a compound carries its elements' errors in proportion.", "The states at the Fermi level are averaged over about 0.1 eV.", "A label such as Ni1 counts that element's sites, in the structure's order.", "The formation energy is relative to bcc Ba, ferromagnetic fcc Ni and diamond Ge.", "Our list of phases has no other structure of this formula, so none was compared."], "caution": "Some of these results are doubtful; see the notes after them.", "values": {"formation_energy_eV_per_atom": -0.291, "energy_above_hull_meV_per_atom": 135, "cohesive_energy_eV_per_atom": 4.19, "band_gap_eV": 0.0, "states_at_fermi_level_per_eV_per_atom": 0.66, "unenhanced_sommerfeld_coefficient_mJ_per_K2_per_mol_of_atoms": 1.56, "density_g_per_cm3": 6.01, "volume_Å3_per_atom": 21.73, "magnetic_order": "none", "dimensions_of_bonding": 3, "is_polar": false, "nearest_neighbours_Å": {"Ni–Ge": 2.3, "Ba–Ni": 3.23}, "neighbours": {"Ba": "9 Ni at 3.23 to 3.75 Å and 5 Ge at 3.31 to 3.59 Å", "Ni1": "4 Ge at 2.40 Å, 2 Ni at 2.42 Å and 4 Ba at 3.71 Å", "Ni2": "3 Ge (2 at 2.30 and 1 at 2.40 Å), 3 Ni (2 at 2.38 and 1 at 2.42 Å) and 4 Ba (2 at 3.63 and 2 at 3.75 Å)", "Ni3": "3 Ge (2 at 2.34 and 1 at 2.50 Å), 3 Ni (2 at 2.38 and 1 at 2.50 Å) and 3 Ba (1 at 3.23, 1 at 3.27 and 1 at 3.52 Å)", "Ge1": "6 Ni (4 at 2.34 and 2 at 2.40 Å) and 4 Ba at 3.59 Å", "Ge2": "5 Ni (2 at 2.30, 2 at 2.40 and 1 at 2.50 Å), 1 Ge at 2.73 Å and 3 Ba (1 at 3.31, 1 at 3.36 and 1 at 3.53 Å)"}, "lowest_mixture_of_other_formulas": [{"formula": "BaNiGe", "space_group": "Pnma", "share_of_atoms": 0.6, "formation_energy_eV_per_atom": -0.548}, {"formula": "Ni3Ge", "space_group": "Pm-3m", "share_of_atoms": 0.4, "formation_energy_eV_per_atom": -0.244, "structure_is_from": "the Materials Project"}], "energy_above_that_mixture_meV_per_atom": 135}, "structure": {"cell": {"a": 11.387, "b": 9.643, "c": 7.915}, "sites": [["Ba", "8j", 0.2432, 0.3813, 0], ["Ni", "4a", 0, 0, 0.25], ["Ni", "8g", 0, 0.2513, 0.25], ["Ni", "8j", 0.0404, 0.6206, 0], ["Ge", "4b", 0.5, 0, 0.25], ["Ge", "8j", 0.0339, 0.1359, 0]], "relaxed_in": "r²SCAN", "before_relaxation": {"source": "a guess, made by putting other elements into a known structure and scaling its cell", "space_group": "Ibam", "cell": {"a": 9.706, "b": 12.467, "c": 6.066}, "sites": [["Ba", "8j", 0.2395, 0.3677, 0], ["Ni", "4a", 0, 0, 0.25], ["Ni", "8g", 0, 0.2233, 0.25], ["Ni", "8j", 0.1146, 0.6199, 0], ["Ge", "4b", 0.5, 0, 0.25], ["Ge", "8j", 0.1315, 0.1151, 0]]}}, "notes_on_the_results": {"notes": ["The crystal's relaxation moved far from the starting structure.", "Started from a learned potential's guess instead, DFT relaxes the crystal into another form, which isn't clearly lower.", "No lower state came from starting with parallel or opposed spins."]}, "run_times": {"relaxation_and_ground_state": ["The learned potential PET-OMat, first guess at the structure, which DFT may not use (20 atoms): 13 s on 4 vCPUs (Intel Xeon).", "r²SCAN single point, 4 runs (20 atoms): from 22 s (24 k-points, spin-polarised) to 52 s (96 k-points, light settings) on 4 vCPUs (Intel Xeon), summing to 2.2 min.", "r²SCAN single point, 19 runs (20 atoms): from 13 s (75 k-points, spin-polarised, light settings) to 1.9 min (96 k-points, spin-polarised, light settings) on 16 vCPUs (Intel Xeon), summing to 11 min.", "r²SCAN relaxation, 6 runs (20 atoms): from 11 s (45 k-points, 2 steps) to 74 s (45 k-points, spin-polarised, 15 steps) on 16 vCPUs (Intel Xeon), summing to 3.7 min.", "r²SCAN single point with band energies (20 atoms, 96 k-points, bands at 102 k-points): 48 s on 16 vCPUs (Intel Xeon).", "Together these used 4.3 vCPU-hours."]}}